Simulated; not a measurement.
{"formula": "Li3VO4·8H2O", "space_group": "P1", "property": "electric field gradients and quadrupole couplings", "method": {"name": "r²SCAN+rVV10", "program": "dft", "known_error": "In our tests on 74 crystals, 83 quadrupole couplings of various elements lay typically 10% from the measured ones, and within 25% four times in five, though small ones can be far off."}, "notes": ["The gradients are for atoms at rest. Vzz is the tensor's principal value of largest size. A coupling is the size of eQVzz/h, for the isotope's tabulated quadrupole moment Q (Stone, IAEA, INDC(NDS)-0833, 2021). A site's number counts its element's sites in the structure's order.", "Our tests had no ²H. Where water or a CH₃, NH₃ or NH₄ group turns, a measured coupling is an average, and can be far smaller.", "The remaining notes are on the crystal's structure and ground state.", "In a chromate or an alkali metal's vanadate, the gap in r²SCAN+rVV10 can be too wide, as four were by 15 to 23% in our tests."], "caution": "Some of these results are doubtful; see the notes after them.", "structure": {"cell": {"a": 5.859, "b": 6.448, "c": 7.229, "alpha": 88.92, "beta": 89.54, "gamma": 88.95}, "sites": [["Li", "1a", 0, 0, 0], ["Li", "1a", 0.0929, 0.6165, 0.4833], ["Li", "1a", 0.5005, 0.1096, 0.7679], ["V", "1a", 0.5861, 0.4913, 0.2692], ["O", "1a", 0.0109, 0.4978, 0.7251], ["O", "1a", 0.0135, 0.911, 0.4967], ["O", "1a", 0.0862, 0.1641, 0.2063], ["O", "1a", 0.0871, 0.7135, 0.0332], ["O", "1a", 0.166, 0.1067, 0.7874], ["O", "1a", 0.4223, 0.5956, 0.4433], ["O", "1a", 0.523, 0.6169, 0.0643], ["O", "1a", 0.523, 0.2338, 0.25], ["O", "1a", 0.5633, 0.9733, 0.5354], ["O", "1a", 0.5668, 0.4042, 0.7547], ["O", "1a", 0.6655, -0.0041, 0.9816], ["O", "1a", 0.8719, 0.5117, 0.3106], ["H", "1a", 0.0373, 0.5794, 0.8374], ["H", "1a", 0.0469, 0.9996, 0.3866], ["H", "1a", 0.1147, 0.0334, 0.6757], ["H", "1a", 0.1188, 0.2533, 0.7661], ["H", "1a", 0.2513, 0.1968, 0.2172], ["H", "1a", 0.2521, 0.6789, 0.0523], ["H", "1a", 0.4992, 0.482, 0.6482], ["H", "1a", 0.4997, 0.8379, 0.5005], ["H", "1a", 0.538, 0.486, 0.8683], ["H", "1a", 0.541, 0.0693, 0.4269], ["H", "1a", 0.6115, 0.0846, 0.086], ["H", "1a", 0.6153, 0.8529, 0.0143], ["H", "1a", 0.8461, 0.9268, 0.5139], ["H", "1a", 0.8467, 0.4645, 0.73], ["H", "1a", 1.0018, 0.2916, 0.2442], ["H", "1a", 1.0032, 0.6399, 0.1337]], "relaxed_in": "r²SCAN+rVV10", "starting_structure": "a calculated one from the Materials Project"}, "values": {"sites": {"Li1": {"Vzz_1e21_V_per_m2": -0.044, "asymmetry": 0.68, "isotope": "7Li", "quadrupole_coupling_size_MHz": 0.043, "highest_NQR_line_MHz": 0.023}, "Li2": {"Vzz_1e21_V_per_m2": -0.07, "asymmetry": 0.59, "isotope": "7Li", "quadrupole_coupling_size_MHz": 0.067, "highest_NQR_line_MHz": 0.036}, "Li3": {"Vzz_1e21_V_per_m2": 0.063, "asymmetry": 0.78, "isotope": "7Li", "quadrupole_coupling_size_MHz": 0.061, "highest_NQR_line_MHz": 0.033}, "V": {"Vzz_1e21_V_per_m2": -1.12, "asymmetry": 0.29, "Vzz_axis": "at 36° to its shortest bond (to O)", "isotope": "51V", "quadrupole_coupling_size_MHz": 1.41, "highest_NQR_line_MHz": 0.3}, "O1": {"Vzz_1e21_V_per_m2": -11.4, "asymmetry": 0.89, "isotope": "17O", "quadrupole_coupling_size_MHz": 7.03, "highest_NQR_line_MHz": 1.89}, "O2": {"Vzz_1e21_V_per_m2": -11.2, "asymmetry": 0.87, "isotope": "17O", "quadrupole_coupling_size_MHz": 6.95, "highest_NQR_line_MHz": 1.88}, "O3": {"Vzz_1e21_V_per_m2": -11.1, "asymmetry": 0.89, "isotope": "17O", "quadrupole_coupling_size_MHz": 6.89, "highest_NQR_line_MHz": 1.85}, "O4": {"Vzz_1e21_V_per_m2": -11.1, "asymmetry": 0.92, "isotope": "17O", "quadrupole_coupling_size_MHz": 6.89, "highest_NQR_line_MHz": 1.85}, "O5": {"Vzz_1e21_V_per_m2": -11.5, "asymmetry": 0.88, "isotope": "17O", "quadrupole_coupling_size_MHz": 7.12, "highest_NQR_line_MHz": 1.92}, "O6": {"Vzz_1e21_V_per_m2": 1.5, "asymmetry": 0.47, "isotope": "17O", "quadrupole_coupling_size_MHz": 0.927, "highest_NQR_line_MHz": 0.267}, "O7": {"Vzz_1e21_V_per_m2": 1.62, "asymmetry": 0.37, "isotope": "17O", "quadrupole_coupling_size_MHz": 1.0, "highest_NQR_line_MHz": 0.293}, "O8": {"Vzz_1e21_V_per_m2": 1.87, "asymmetry": 0.2, "isotope": "17O", "quadrupole_coupling_size_MHz": 1.16, "highest_NQR_line_MHz": 0.344}, "O9": {"Vzz_1e21_V_per_m2": -11.4, "asymmetry": 0.88, "isotope": "17O", "quadrupole_coupling_size_MHz": 7.04, "highest_NQR_line_MHz": 1.9}, "O10": {"Vzz_1e21_V_per_m2": -11.3, "asymmetry": 0.91, "isotope": "17O", "quadrupole_coupling_size_MHz": 7.02, "highest_NQR_line_MHz": 1.88}, "O11": {"Vzz_1e21_V_per_m2": -11.2, "asymmetry": 0.88, "isotope": "17O", "quadrupole_coupling_size_MHz": 6.93, "highest_NQR_line_MHz": 1.87}, "O12": {"Vzz_1e21_V_per_m2": 1.71, "asymmetry": 0.42, "isotope": "17O", "quadrupole_coupling_size_MHz": 1.06, "highest_NQR_line_MHz": 0.307}, "H1": {"Vzz_1e21_V_per_m2": 3.01, "asymmetry": 0.12, "isotope": "2H", "quadrupole_coupling_size_MHz": 0.208, "highest_NQR_line_MHz": 0.163}, "H2": {"Vzz_1e21_V_per_m2": 2.96, "asymmetry": 0.12, "isotope": "2H", "quadrupole_coupling_size_MHz": 0.205, "highest_NQR_line_MHz": 0.16}, "H3": {"Vzz_1e21_V_per_m2": 2.82, "asymmetry": 0.11, "isotope": "2H", "quadrupole_coupling_size_MHz": 0.195, "highest_NQR_line_MHz": 0.152}, "H4": {"Vzz_1e21_V_per_m2": 3.04, "asymmetry": 0.11, "isotope": "2H", "quadrupole_coupling_size_MHz": 0.21, "highest_NQR_line_MHz": 0.163}, "H5": {"Vzz_1e21_V_per_m2": 2.79, "asymmetry": 0.13, "isotope": "2H", "quadrupole_coupling_size_MHz": 0.193, "highest_NQR_line_MHz": 0.151}, "H6": {"Vzz_1e21_V_per_m2": 2.77, "asymmetry": 0.13, "isotope": "2H", "quadrupole_coupling_size_MHz": 0.191, "highest_NQR_line_MHz": 0.15}, "H7": {"Vzz_1e21_V_per_m2": 2.97, "asymmetry": 0.12, "isotope": "2H", "quadrupole_coupling_size_MHz": 0.205, "highest_NQR_line_MHz": 0.16}, "H8": {"Vzz_1e21_V_per_m2": 2.94, "asymmetry": 0.11, "isotope": "2H", "quadrupole_coupling_size_MHz": 0.203, "highest_NQR_line_MHz": 0.158}, "H9": {"Vzz_1e21_V_per_m2": 2.85, "asymmetry": 0.12, "isotope": "2H", "quadrupole_coupling_size_MHz": 0.197, "highest_NQR_line_MHz": 0.153}, "H10": {"Vzz_1e21_V_per_m2": 2.8, "asymmetry": 0.12, "isotope": "2H", "quadrupole_coupling_size_MHz": 0.193, "highest_NQR_line_MHz": 0.151}, "H11": {"Vzz_1e21_V_per_m2": 2.69, "asymmetry": 0.12, "isotope": "2H", "quadrupole_coupling_size_MHz": 0.186, "highest_NQR_line_MHz": 0.145}, "H12": {"Vzz_1e21_V_per_m2": 2.84, "asymmetry": 0.11, "isotope": "2H", "quadrupole_coupling_size_MHz": 0.196, "highest_NQR_line_MHz": 0.152}, "H13": {"Vzz_1e21_V_per_m2": 2.97, "asymmetry": 0.12, "isotope": "2H", "quadrupole_coupling_size_MHz": 0.205, "highest_NQR_line_MHz": 0.16}, "H14": {"Vzz_1e21_V_per_m2": 3.02, "asymmetry": 0.12, "isotope": "2H", "quadrupole_coupling_size_MHz": 0.209, "highest_NQR_line_MHz": 0.163}, "H15": {"Vzz_1e21_V_per_m2": 2.93, "asymmetry": 0.12, "isotope": "2H", "quadrupole_coupling_size_MHz": 0.203, "highest_NQR_line_MHz": 0.158}, "H16": {"Vzz_1e21_V_per_m2": 2.99, "asymmetry": 0.12, "isotope": "2H", "quadrupole_coupling_size_MHz": 0.207, "highest_NQR_line_MHz": 0.161}}}, "ground_state": {"method": "r²SCAN+rVV10", "program": "dft", "energy_above_hull_meV_per_atom": 0, "magnetic_order": "none"}, "notes_on_the_results": {"notes": ["By Löwdin's projections, V's d orbitals hold 3.27 electrons, and dxy + dx²−y² − (dxz + dyz)/2 − dz² is −0.02, with z along the axis of Vzz. These counts move charge from anions to cations, so they compare only between sites with like neighbours, and to about 0.03 electron. A positive imbalance makes Vzz more positive, but uneven p orbitals, which aren't counted, often outweigh it.", "Where the asymmetry is near 1, Vzz's sign and axis say little."]}, "run_times": {"this_property": ["r²SCAN+rVV10 single point with electric field gradients (32 atoms, 144 k-points): 21 s on 16 vCPUs (AMD EPYC).", "r²SCAN+rVV10 single point (32 atoms, 144 k-points): 34 s on 16 vCPUs (AMD EPYC).", "Together these used 15 vCPU-minutes."]}}